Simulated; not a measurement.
{"formula": "AgCoPtO4", "space_group": "Imma", "property": "effective masses", "method": {"name": "r²SCAN+U without spin–orbit coupling or phonons, as the bare bands' conductivity masses, averaged over each edge's carriers at 300 K", "program": "The DFT code and BoltzTraP2 26.3.1"}, "notes": ["A carrier's mass is the harmonic mean over directions.", "The distance to the next band is the least at one k-point, among the states within 0.1 eV of the edge.", "Spin–orbit coupling on its heavy atoms can change the masses markedly.", "Values are capped at 50 mₑ. A heavier mass is only rough, and the interpolation's noise can make it far too light.", "Coordinates of k are in the reciprocal axes of the conventional cell.", "The remaining notes are on the crystal's structure and ground state.", "r²SCAN+U puts Cu's and Ag's filled d levels too high, so such a compound's gap is typically 0.8 to 1.5 eV too narrow, and can close."], "caution": "Some of these results are doubtful; see the notes after them.", "values": {"electron_mass_mₑ": 1.2, "electron_masses_by_direction_mₑ": {"along a": 1.1, "along b": 1.1, "along c": 1.4}, "electron_density_of_states_mass_mₑ": 2.7, "effective_density_of_conduction_states_at_300_K_per_cm3": 1.1e+20, "conduction_bottom_at": "near k = (0.46, 0.31, 0)", "distance_to_the_next_conduction_band_eV": 0.17, "hole_mass_mₑ": 6.1, "hole_masses_by_direction_mₑ": {"along b": 3.0, "along a": 6.6, "along c": "over 50"}, "hole_density_of_states_mass_mₑ": 13, "effective_density_of_valence_states_at_300_K_per_cm3": 1.1e+21, "valence_top_at": "near k = (0, 0.49, 0.1)", "distance_to_the_next_valence_band_eV": 0.2}, "structure": {"cell": {"a": 5.795, "b": 6.385, "c": 8.645}, "sites": [["Ag", "4e", 0, 0.25, 0.6561], ["Co", "4c", 0.25, 0.25, 0.25], ["Pt", "4a", 0, 0, 0], ["O", "8h", 0, 0.0546, 0.2328], ["O", "8i", 0.2186, 0.25, 0.0265]], "relaxed_in": "r²SCAN+U (U = 2.3 eV on Co)", "starting_structure": "a calculated one from the Alexandria database"}, "ground_state": {"method": "r²SCAN+U", "program": "dft", "energy_above_hull_meV_per_atom": 57, "magnetic_order": "none"}, "notes_on_the_results": {"notes": ["Holes, whose edge lies at a point near k = (0, 0.49, 0.1): 2.99 mₑ along b, 6.61 along a and 100 along c, with a harmonic mean of 6.05. Their density-of-states mass, with all bands and valleys, is 12.6 mₑ. At the edge's own wavevector, the next band lies 0.44 eV lower. Among the states within 0.1 eV of the edge, that vertical distance falls to about 0.20 eV.", "HSE06 puts the valence top near k = (0, 0.4, 0), so the holes' masses may differ from these.", "The gap of these bands, 1.32 eV, is well under HSE06's with spin–orbit coupling, 2.42, but HSE06 can overstate the gaps of such compounds, so either may be the nearer."], "on_the_method": {"known_error": "We have no test on bands as narrow as its holes', whose masses depend strongly on the functional and the U, and whose real carriers often hop as small polarons."}}, "run_times": {"this_property": ["r²SCAN+U single point with band energies, 6 runs (14 atoms, 288 k-points): from 9 s (bands at 64 k-points) to 20 s (bands at 320 k-points) on 16 vCPUs (AMD EPYC), summing to 99 s.", "r²SCAN+U single point with band energies (14 atoms, 288 k-points, bands at 2 k-points): 19 s on 4 vCPUs (Intel Xeon).", "BoltzTraP2, band interpolation and Boltzmann transport (14 atoms, 6 bands, 645 irreducible k-points): 33 s on 4 vCPUs (AMD EPYC).", "Together these used 30 vCPU-minutes."]}}